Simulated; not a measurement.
{"conductor": "Al (fcc)", "boundary": "Σ3 (111)[1-10] symmetric tilt boundary (the coherent twin)", "disorientation_deg": 60.0, "guest": "H", "series": ["The resistance that guests add to the Σ3 (111)[1-10] symmetric tilt boundary of Al (fcc)", "The resistance that H adds to conductors' grain boundaries"], "method": "Landauer transmission at zero bias between two semi-infinite perfect crystals, from plane-wave PAW DFT in our DFT code, in r²SCAN, PBEsol and LAK (the meta-GGA of Lebeda, Aschebrock and Kümmel), all on one structure. The junction's potential comes from a slab of 47 atoms, with about 15 Å or more of each crystal, k-points that span 38 Å or more, a Gaussian smearing of 0.1 eV and no search for lower electronic states. Each crystal's potential comes from a bulk run of its own. The plane waves fade out smoothly around 510 eV in r²SCAN, 480 eV in PBEsol and 570 eV in LAK. The conductance per area, G, is averaged over the electrons' energies at 300 K, with the atoms at rest, and is summed over 2,504 inequivalent k-points in r²SCAN, which the program refined. With G₁ and G₂ the perfect crystals' ballistic conductances, the specific resistance is 1/G − (1/G₁ + 1/G₂)/2, a formula that takes the arriving electrons' directions to be randomised. 1 fΩ m² is 10⁻¹⁵ Ω m². Those sizes and methods are of the cell with 7.24 guests per nm². The clean boundary has the same cutoffs, in its own repeat.", "structure_found_by": "The clean boundary is flat, ordered and at 0 K. 4,520 trials on interatomic potentials, ranked by the learned potential PET-MAD, proposed its forms. r²SCAN relaxed the best in a periodic bicrystal, whose boundaries are about 14 Å apart, and this is the lowest that ended soundly, or the simplest that ties with it. It was then set between two perfect crystals at r²SCAN's lattice, which were held at the offset of that bicrystal's grains, and r²SCAN relaxed the 21 Å between them again, in a slab with about 7 Å or more of each. At 1.21 guests per nm², a learned potential proposed the guest's sites, r²SCAN relaxed 8 of them, and the lowest sound one was taken. Each denser cell starts from that site in a smaller repeat, with no new search, so it needn't be the lowest form at its coverage, and whether it would form wasn't calculated. Every cell was relaxed as a bicrystal with guests at one of its two boundaries, whose grains could part and slide, and then between perfect crystals as the clean one was. The guests are an ordered array, and not a random one. The dilute guest had no moment over 0.1 μB, so no cell has spin.", "tests": "On 15 ordered grain boundaries in 11 conductors, 25 Å of each crystal in the slab changed the resistance by at most 0.5%. Relaxing a region about 10 Å thicker around each of those boundaries changed its resistance by at most 2%. As a second code, SIESTA with TBtrans repeated 200 of our smaller ordered boundaries in PBEsol, on the same structures and by the same formula. Of those, 95 had a guest, and 183 were drawn at random. It gave no result on 2 more. Our DFT code's whole resistance differed from SIESTA's by a median 1.3%, and by at most 20%. In seven null tests, in which the guest was the host's own atom in a shaken supercell, the resistance came within 1.5% of the clean boundary's, and our margin for a real change is twice that. Without the refined run, what the guests add in the main method moved by a median 0.2% of the clean boundary's resistance, and by at most 3%, in 51 cells of 19 cases. A null test at copper's coherent twin was then 3.6% off, so without that run the margin is 7% at a boundary that reflects under a tenth.", "lab_check": "We found no usable measurement of what a known amount of an impurity adds to a boundary's resistance. On elemental metals' clean boundaries this method missed its lab check, as in earlier studies, since real polycrystals resisted up to several times as much.", "the_dilute_site": {"about": "In r²SCAN, PBEsol and RPBE, on r²SCAN's structures, scaled to each method's lattice, at a fixed length and at 0 K. A negative energy favours the boundary over the guest's lowest site in the bulk. In 20 tests, twice the area moved such an energy by about 0.04 eV on average (3 to 6% of the mean size), and by 0.2 eV at most. The lab check above isn't of these energies.", "sort": "an added atom", "distance_from_the_boundary's_plane_A": 0.56, "segregation_energy_eV": {"r²SCAN": -0.03, "PBEsol": -0.05, "RPBE": -0.03}}, "by_coverage": [{"guests_per_nm2": 1.21, "guests'_spacing_along_their_rows_and_between_those_A": [9.8, 8.4], "doubts": ["Some of these results are doubtful; see the notes after them."], "results": {"r²SCAN": {"specific_resistance_fOhm_m2": 0.172, "conductance_per_fOhm_m2": 1.128, "perfect_crystal's_ballistic_conductance_per_fOhm_m2": 1.4, "percent_of_channels_reflected": 19.4, "program's_estimate_of_the_k_sum's_error_in_the_conductance_percent": 0.6}, "PBEsol": {"specific_resistance_fOhm_m2": 0.16, "conductance_per_fOhm_m2": 1.191, "perfect_crystal's_ballistic_conductance_per_fOhm_m2": 1.47, "percent_of_channels_reflected": 19.1, "program's_estimate_of_the_k_sum's_error_in_the_conductance_percent": 0.6}, "LAK": {"specific_resistance_fOhm_m2": 0.174, "conductance_per_fOhm_m2": 1.108, "perfect_crystal's_ballistic_conductance_per_fOhm_m2": 1.37, "percent_of_channels_reflected": 19.2, "program's_estimate_of_the_k_sum's_error_in_the_conductance_percent": 0.6}}, "clean_boundary's_specific_resistance_fOhm_m2": {"r²SCAN": 0.136, "PBEsol": 0.132, "LAK": 0.134}, "added_resistance_fOhm_m2": {"r²SCAN": 0.036, "PBEsol": 0.028, "LAK": 0.039}, "added_as_percent_of_the_clean": {"r²SCAN": 26, "PBEsol": 22, "LAK": 29}, "agreement": "All 3 methods with a value have it raise the resistance, by 22% to 29%.", "in_r²SCAN": {"guest's_neighbours_within_1.25_times_its_shortest_bonds_A": {"Al": [1.79, 1.79, 1.79]}, "widening_over_the_clean_boundary_A": 0.0, "grains'_slide_from_the_start_A": 0.0, "largest_change_in_a_distance_under_3.5_A_from_the_start_A": 0.12, "guest's_Bader_charge_e": "left out, as the program doubted its basins"}, "notes_on_the_results": {"doubts": ["In r²SCAN and PBEsol and LAK this cell or the clean one lacks the second, refined self-consistent run, so their difference is less sure.", "An atom moved by 0.3 Å in the last relaxation, so this form differs from the bicrystal's."]}}, {"guests_per_nm2": 2.89, "guests'_spacing_along_their_rows_and_between_those_A": [4.9, 7.1], "doubts": ["Some of these results are doubtful; see the notes after them."], "results": {"r²SCAN": {"specific_resistance_fOhm_m2": 0.222, "conductance_per_fOhm_m2": 1.067, "perfect_crystal's_ballistic_conductance_per_fOhm_m2": 1.4, "percent_of_channels_reflected": 23.7, "program's_estimate_of_the_k_sum's_error_in_the_conductance_percent": 0.6}, "PBEsol": {"specific_resistance_fOhm_m2": 0.2, "conductance_per_fOhm_m2": 1.138, "perfect_crystal's_ballistic_conductance_per_fOhm_m2": 1.47, "percent_of_channels_reflected": 22.7, "program's_estimate_of_the_k_sum's_error_in_the_conductance_percent": 0.6}, "LAK": {"specific_resistance_fOhm_m2": 0.227, "conductance_per_fOhm_m2": 1.046, "perfect_crystal's_ballistic_conductance_per_fOhm_m2": 1.37, "percent_of_channels_reflected": 23.8, "program's_estimate_of_the_k_sum's_error_in_the_conductance_percent": 0.7}}, "clean_boundary's_specific_resistance_fOhm_m2": {"r²SCAN": 0.136, "PBEsol": 0.132, "LAK": 0.134}, "added_resistance_fOhm_m2": {"r²SCAN": 0.086, "PBEsol": 0.068, "LAK": 0.093}, "added_as_percent_of_the_clean": {"r²SCAN": 64, "PBEsol": 52, "LAK": 69}, "agreement": "All 3 methods with a value have it raise the resistance, by 52% to 69%.", "in_r²SCAN": {"guest's_neighbours_within_1.25_times_its_shortest_bonds_A": {"Al": [1.82, 1.83, 1.83]}, "widening_over_the_clean_boundary_A": 0.01, "grains'_slide_from_the_start_A": 0.01, "largest_change_in_a_distance_under_3.5_A_from_the_start_A": 0.23, "guest's_Bader_charge_e": "left out, as the program doubted its basins"}, "notes_on_the_results": {"doubts": ["In r²SCAN and PBEsol and LAK this cell or the clean one lacks the second, refined self-consistent run, so their difference is less sure."]}}, {"guests_per_nm2": 7.24, "guests'_spacing_along_their_rows_and_between_those_A": [2.8, 4.9], "doubts": ["Some of these results are doubtful; see the notes after them."], "results": {"r²SCAN": {"specific_resistance_fOhm_m2": 0.315, "conductance_per_fOhm_m2": 0.9704, "perfect_crystal's_ballistic_conductance_per_fOhm_m2": 1.4, "percent_of_channels_reflected": 30.6, "program's_estimate_of_the_k_sum's_error_in_the_conductance_percent": 0.6}, "PBEsol": {"specific_resistance_fOhm_m2": 0.271, "conductance_per_fOhm_m2": 1.053, "perfect_crystal's_ballistic_conductance_per_fOhm_m2": 1.47, "percent_of_channels_reflected": 28.5, "program's_estimate_of_the_k_sum's_error_in_the_conductance_percent": 0.6}, "LAK": {"specific_resistance_fOhm_m2": 0.33, "conductance_per_fOhm_m2": 0.9446, "perfect_crystal's_ballistic_conductance_per_fOhm_m2": 1.37, "percent_of_channels_reflected": 31.2, "program's_estimate_of_the_k_sum's_error_in_the_conductance_percent": 0.6}}, "clean_boundary's_specific_resistance_fOhm_m2": {"r²SCAN": 0.136, "PBEsol": 0.132, "LAK": 0.134}, "added_resistance_fOhm_m2": {"r²SCAN": 0.18, "PBEsol": 0.139, "LAK": 0.195}, "added_as_percent_of_the_clean": {"r²SCAN": 132, "PBEsol": 106, "LAK": 145}, "agreement": "All 3 methods with a value have it raise the resistance, by 106% to 145%.", "in_r²SCAN": {"guest's_neighbours_within_1.25_times_its_shortest_bonds_A": {"Al": [1.8, 1.81, 1.81]}, "widening_over_the_clean_boundary_A": 0.02, "grains'_slide_from_the_start_A": 0.04, "largest_change_in_a_distance_under_3.5_A_from_the_start_A": 0.23, "guest's_Bader_charge_e": "left out, as the program doubted its basins"}, "notes_on_the_results": {"doubts": ["In r²SCAN and PBEsol and LAK this cell or the clean one lacks the second, refined self-consistent run, so their difference is less sure."]}}], "the_boundary": {"about": "In r²SCAN, for the clean boundary in the periodic bicrystal. A bond joins atoms within 3.41 Å. An atom is disturbed if its neighbours lie, as a root mean square, over a tenth of the shortest bond from their places in either grain. So small an energy is sensitive to the k-points. ", "lattice_constants_A": [3.995, 3.995, 3.995], "energy_J_m2": 0.067, "excess_volume_A3_per_A2": 0.03, "repeat's_area_A2": 6.9, "the_boundary's_plane_is": "a mirror", "disturbed_atoms_per_nm2": 14.5, "net_bonds_missing_per_nm2": 0.0, "shortest_distances_A": {"bicrystal": {"Al–Al": 2.82}, "bulk": {"Al–Al": 2.82}}}, "structure_at_7.24_guests_per_nm2": {"guest's_place_among_the_atoms_between_counted_from_0": 8, "repeat_in_the_plane_A": [[2.8246, 0.0, 0.0], [0.0, 4.8924, 0.0]], "lower_crystal": {"fills_the_heights_below_A": 3.457, "vectors_A": [[1.4123, -2.4462, 0.0], [2.8246, 0.0, 0.0], [1.4123, -0.8154, 2.3063]], "atoms_A": [["Al", 0.712, 1.227, 6.916]]}, "atoms_between_A": [["Al", 2.125, 2.043, 4.615], ["Al", 0.712, 4.491, 4.618], ["Al", 0.712, 1.23, 6.916], ["Al", 2.125, 3.677, 6.921], ["Al", 2.125, 0.424, 9.211], ["Al", 0.713, 2.858, 9.221], ["Al", 0.713, 4.486, 11.485], ["Al", 2.125, 2.067, 11.539], ["H", 2.125, 0.415, 13.283], ["Al", 2.125, 3.624, 13.932], ["Al", 0.713, 1.294, 13.994], ["Al", 0.713, 4.455, 16.24], ["Al", 2.125, 2.017, 16.293], ["Al", 2.125, 0.372, 18.556], ["Al", 0.713, 2.831, 18.574], ["Al", 0.713, 1.19, 20.856], ["Al", 2.125, 3.637, 20.87], ["Al", 2.126, 2.001, 23.164], ["Al", 0.713, 4.448, 23.169]], "upper_crystal": {"fills_the_heights_above_A": 24.321, "vectors_A": [[-1.4123, 2.4462, 0.0], [-2.8246, 0.0, 0.0], [-1.4123, 0.8154, 2.3063]], "atoms_A": [["Al", 0.713, 1.183, 20.862]]}}, "notes_on_the_results": {"doubts": ["In r²SCAN the guest hardly binds to this boundary, if at all, so it wouldn't gather there. Its site lies 0.6 Å from the plane."]}, "run_times": ["r²SCAN relaxation between two leads, in our DFT code, 2 runs (15 to 31 atoms): 4 to 36 s each on 16 vCPUs (AMD EPYC, Intel Xeon 6975P-C).", "r²SCAN relaxation of a bicrystal and its third vector, in our DFT code, 2 runs (144 to 145 atoms): 16 to 59 s each on 32 vCPUs (AMD EPYC).", "r²SCAN relaxation between two leads, in our DFT code, 2 runs (76 to 181 atoms): 51 to 95 s each on 32 vCPUs (AMD EPYC).", "r²SCAN transmission in our DFT code, 2 runs (116 to 277 atoms): 1,575 to 3,075 s each on 32 vCPUs (AMD EPYC, Intel Xeon).", "PBEsol transmission in our DFT code, 2 runs (116 to 277 atoms): 952 to 2,406 s each on 32 vCPUs (AMD EPYC, Intel Xeon).", "LAK transmission in our DFT code, 2 runs (116 to 277 atoms): 948 to 11,285 s each on 32 vCPUs (AMD EPYC, Intel Xeon).", "r²SCAN transmission in our DFT code, 2 runs (23 to 47 atoms): 181 to 1,698 s each on 16 vCPUs (Intel Xeon).", "PBEsol transmission in our DFT code, 2 runs (23 to 47 atoms): 63 to 789 s each on 16 vCPUs (Intel Xeon 6975P-C).", "LAK transmission in our DFT code, 2 runs (23 to 47 atoms): 64 to 1,362 s each on 16 vCPUs (Intel Xeon, Intel Xeon 6975P-C).", "r²SCAN relaxation of a bicrystal and its third vector, in our DFT code, 4 runs (24 to 61 atoms): 10 to 57 s each on 16 vCPUs (Intel Xeon 6975P-C, Intel Xeon Platinum 8488C)."]}